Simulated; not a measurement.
{"formula": "Ni(C2H8N2)(C2O4)", "space_group": "C2/m", "property": "relaxed structure and formation energy", "method": {"name": "r²SCAN+rVV10", "program": "dft", "known_error": "On molecular and organic crystals with hydrogen in our tests, none with a Hubbard U, it put 14 formation energies 0.1 eV per atom below their measured enthalpies, and made volumes 5% too small, on average. Its competing phases and elements may have used one too. Put on one zero, their energies agreed within 0.13 meV per atom in nine of ten, but about one magnetic run in fifty ended in another state."}, "notes": ["A learned potential took the relaxation's first steps, and DFT finished it. No distortion of lower symmetry was looked for, except any that an order of spins or orbitals brings, so the crystal may be unstable against one.", "The hull is built from a list of measured and predicted phases of these elements, in the same method. Most of those were relaxed by a learned potential and then loosely by DFT, which in a few left the potential's cell as it was.", "In our tests the cohesive energies of 22 transition metals missed by 0.4 eV per atom on average, and a compound carries its elements' errors in proportion.", "The formation energy leaves out zero-point energy, which matters with so much hydrogen, and in our tests those of compounds rich in N–H bonds lay 0.06 to 0.19 eV per atom below their measured enthalpies.", "An organic compound can lie far above the hull and still keep, since its bonds change only over high barriers.", "A label such as H1 counts that element's sites, in the structure's order.", "The formation energy is relative to N₂ molecules, H₂ molecules, ferromagnetic fcc Ni, graphite and O₂ molecules.", "Our list of phases has no other structure of this formula, so none was compared.", "Its gap is called direct or indirect in the zone of the magnetic cell, which is twice as large as the crystal's primitive cell and folds its bands.", "Without a U, the gap in r²SCAN+rVV10 of a compound with moments on an open d shell can be several times too narrow.", "r²SCAN+rVV10 can choose the wrong magnetic order, or give one to a crystal that really has none."], "values": {"formation_energy_eV_per_atom": -0.634, "energy_above_hull_meV_per_atom": 88, "cohesive_energy_eV_per_atom": 4.6, "band_gap_eV": 2.18, "gap_is_direct": false, "least_direct_gap_eV": 2.44, "density_g_per_cm3": 2.19, "volume_Å3_per_atom": 8.24, "magnetic_order": "antiferromagnetic", "kind_of_order_is_decided_in_this_method": true, "net_moment_μB_per_formula_unit": 0.0, "dimensions_of_bonding": 2, "is_polar": false, "nearest_neighbours_Å": {"N–H": 1.02, "H–C": 1.09, "C–O": 1.26, "Ni–O": 2.07}, "neighbours": {"N": "2 H at 1.02 Å (107° apart), 1 C at 1.47 Å and 1 Ni at 2.10 Å (C–N–Ni 118°)", "H1": "1 C at 1.09 Å", "H2": "1 N at 1.02 Å, facing 1 O at 2.27 Å (N–H···O 143°)", "Ni": "4 O at 2.07 Å and 2 N at 2.10 Å [NiO₄N₂ octahedron, angles 81 to 99°]", "C1": "2 O at 1.26 Å (126° apart) and 1 C at 1.55 Å", "C2": "2 H at 1.09 Å (109° apart), 1 N at 1.47 Å and 1 C at 1.52 Å (N–C–C 113°)", "O": "1 C at 1.26 Å and 1 Ni at 2.07 Å (C–O–Ni 112°)"}, "lowest_mixture_of_other_formulas": [{"formula": "(NH4)2CO3·H2O", "space_group": "Pnma", "share_of_atoms": 0.447, "formation_energy_eV_per_atom": -0.855, "structure_is_from": "OQMD"}, {"formula": "NH4CH2O2N", "space_group": "Ibam", "share_of_atoms": 0.289, "formation_energy_eV_per_atom": -0.731, "structure_is_from": "the Materials Project"}, {"formula": "C", "share_of_atoms": 0.158}, {"formula": "NiO", "space_group": "Fm-3m", "share_of_atoms": 0.105, "formation_energy_eV_per_atom": -1.214, "structure_is_from": "the Materials Project"}], "energy_above_that_mixture_meV_per_atom": 88}, "measured": ["Measured at an unlisted temperature: a = 7.571 Å, b = 8.345 Å, c = 5.397 Å and β = 108.18° (Keene et al., Crystal Growth & Design, 2009; COD 4509073). The relaxed volume is 3.3% smaller. In the measured cell, the relaxed fractional coordinates put every atom but H within 0.03 Å of its measured place, and every H within 0.14 Å. A measured place of H is often rough, above all where it was found with X-rays, which hardly see H and put it too near the atom that it is bonded to.", "Measured: volume 8.53 Å³/atom (293 K, diffraction)."], "structure": {"cell": {"a": 7.516, "b": 8.234, "c": 5.368, "beta": 109.41}, "sites": [["N", "4i", 0.2968, 0, 0.1369], ["H", "8j", 0.1505, 0.3921, 0.1845], ["H", "8j", 0.1588, 0.4002, 0.746], ["Ni", "2a", 0, 0, 0], ["C", "4h", 0, 0.094, 0.5], ["C", "4i", 0.3931, 0, 0.9384], ["O", "8j", 0.0047, 0.1637, 0.2942]], "relaxed_in": "r²SCAN+rVV10", "before_relaxation": {"source": "a measured one from the Crystallography Open Database", "space_group": "C2/m", "cell": {"a": 7.571, "b": 8.345, "c": 5.397, "beta": 108.18}, "sites": [["N", "4i", 0.2944, 0, 0.1334], ["H", "8j", 0.1422, 0.4042, 0.1737], ["H", "8j", 0.1675, 0.4113, 0.7623], ["Ni", "2a", 0, 0, 0], ["C", "4h", 0, 0.0933, 0.5], ["C", "4i", 0.3949, 0, 0.9387], ["O", "8j", 0.0022, 0.1618, 0.294]]}}, "notes_on_the_results": {"notes": ["The strongest bonds, judged by their lengths, form layers, and the shortest contact between those is H–O at 2.27 Å. Between atoms other than H it is N–O at 3.15 Å.", "The relaxed crystal is itself among the listed phases, and the Materials Project or the COD lists a sample in its space group."]}, "run_times": {"relaxation_and_ground_state": ["r²SCAN+rVV10 single point, 10 runs (spin-polarised): from 6 s (38 atoms, 30 k-points, light settings) to 16 s (19 atoms, 80 k-points, light settings) on 16 vCPUs, summing to 84 s.", "r²SCAN+rVV10 single point, 2 runs (19 atoms, 60 k-points, light settings): 7 s and 11 s (spin-polarised) on 4 vCPUs (AMD EPYC).", "r²SCAN+rVV10 relaxation, 5 runs (spin-polarised): from 7 s (19 atoms, 60 k-points, 2 steps) to 38 s (38 atoms, 160 k-points, 4 steps) on 16 vCPUs (AMD EPYC), summing to 96 s.", "r²SCAN+rVV10 single point with band energies, 3 runs (38 atoms, 160 k-points, spin-polarised): from 32 s (bands at 30 k-points) to 62 s (bands at 139 k-points) on 16 vCPUs (AMD EPYC), summing to 2.1 min.", "Together these used 83 vCPU-minutes."]}}